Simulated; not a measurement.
{"film": "amorphous Ga–Zn oxide (Ga:Zn = 1:1)", "defect": "one added H", "method": "Plane-wave PAW DFT in VASP 6.6.1, with the potentials In_d, Ga_d_GW, Zn, O and H, at 450 eV, in a periodic amorphous cell of about 72 metal atoms, made self-consistent at the one k-point (¼, ¼, ¼). Each run begins with a rough one in PBEsol, which in a charged cell gives a BRMIX warning, as it starts from neutral atoms. Every run is a single point at a structure that r²SCAN relaxed in our DFT code, in a cell that a learned potential had quenched. A defect's structure is a minimum from a search about one site. It needn't be the lowest there, nor its charge the stable one. The cell has one defect for about 100 O, and a uniform background cancels any charge. Its O are matched to the perfect film's by the least movement, which also names any vacant site, and a distance from the defect is from the nearest of that site and its H. r²SCAN and LAK are meta-GGAs, and HSE06 is a screened hybrid. A quadrupole coupling, as NMR sees it, is C_Q = eQV_zz/h, where V_zz is the largest principal value in size of the electric field gradient at the nucleus, with the atoms at rest and no spin. η is that tensor's asymmetry, from 0 to 1, and near 1 the sign of C_Q means little. Q is 2.85783 for ²H, −25.58 for ¹⁷O, 772 for ¹¹⁵In, 107 for ⁷¹Ga and 122 for ⁶⁷Zn, in mb (Pyykkö, Mol. Phys. 116, 1328, 2018), the last good to 8%. The cores are frozen, so their polarisation is left out. The atoms described are any H, any hydroxyl's O, the nearest metal to any H on metal and, where electrons are trapped, the nearby metal or pair of metals whose spheres gain most s electrons in r²SCAN. Beside an H, those must also match the metals that hold the electrons in our DFT code. If that leaves no O or no metal, the most changed one is added, which is that within 4 Å whose 1s level the defect moves most, up or down. In, Ga and Zn count as bonded to O within 2.65, 2.35 and 2.5 Å, and to H within 2.45, 2.2 and 2.25, and H to O within 1.3.", "film's_making": "The film is modelled by 8 cubic, periodic and stoichiometric cells of 162 atoms, with no surface and no hydrogen of their own. A learned potential cooled each from a melt, at 10 K/ps from 1,900 to 700 K, at no pressure. r²SCAN relaxed the cells to zero pressure, though a cube keeps a shear stress of about 1 GPa, and aged them: it put a vacancy (neutral, and +2) or a proton at each O, or a hydride beside each metal atom, relaxed, undid that and relaxed again, and kept any form that was over 0.04 eV lower with no O–O or metal–metal bond. A wider search can still find lower ones. A sputtered or ALD film isn't made so, and its structure may differ.", "known_errors": "Against PySCF's r²SCAN with all electrons in 11 small molecules, the gradients at In, Ga and Zn were on average 10 to 12% too small with the usual potentials, and 2 to 4% with semicore ones, which free the next s and p shells. With either they were about 4% too small at O, and 3% too large at H. In four cells of amorphous InGaZnO₄, semicore potentials raised In's by 10%, Ga's by 9% and Zn's by 4%. No value here is corrected for that. In five defects' cells with the usual potentials, a cutoff of 600 eV or four k-points moved an element's in r²SCAN by under 1% on average. No larger cell was tried, and no second code has repeated a film.", "lab_check": "Against seven measured couplings of Zn, Ga and O in crystalline oxides and hydroxides, r²SCAN's median miss was 20%, which misses our bar of 15%, LAK's 20% and HSE06's 18%. r²SCAN's were 20 to 26% too small at three Ga, 43% at the one Zn, and up to 17% too large at three O. With semicore potentials, which we tried afterwards, its median miss was 18%. We found none at In or H, or in a film.", "series": "Quadrupole couplings: added H atoms in amorphous Ga–Zn oxide (Ga:Zn = 1:1)", "cell": {"name": "cell 6, site 135", "atoms_with_no_defect": "Ga36 Zn36 O90", "side_Å": 12.66, "film's_density_g/cm³": 5.17}, "charge": "−1", "hydrogen_is": "a hydroxyl", "atoms_within_4_Å_of_the_defect_or_described_below,_by_their_numbers_in_this_cell,_xyz_in_Å": "H 162: 0.00 0.00 0.00; O 116: 0.95 -0.16 -0.13; Ga 28: 1.55 -0.92 1.67; Ga 24: 1.71 1.60 -1.10; Zn 38: 1.30 -1.23 -1.88; O 113: 0.32 2.57 -0.37; Zn 36: -0.57 -1.86 2.13; O 88: -1.76 -0.22 2.29; O 135: 1.23 0.58 -2.60; O 125: -1.28 -2.77 0.46; O 83: -2.25 -0.83 -2.05; Zn 43: -1.56 2.83 -0.92; Ga 22: -2.64 -2.09 -0.72; O 92: -2.64 2.20 0.51; O 149: 3.22 1.32 -0.03; O 110: 2.20 0.69 2.64; O 97: 0.35 -2.84 -2.13; Zn 46: -0.33 1.55 -3.29; Ga 3: 0.12 -3.63 -0.52; O 94: 3.26 -1.41 1.16; Ga 18: 0.72 3.63 1.07; O 72: 3.22 -1.74 -1.56", "about_this_form": ["A wider search in r²SCAN has since found a lower form at this site and charge.", "Its H is bonded as at charge +1, and metals nearby trap the two further electrons. Except in Ga-rich films with no In, such forms nearly always lie over their site's form at +1 in HSE06, even with the Fermi level at the conduction edge.", "The film doesn't go back once this defect is undone, so its changes include a lasting rearrangement."], "nuclei": [{"nucleus": "²H of atom 162", "is": "a hydroxyl's H", "neighbours_(and_how_many_O_each_metal_has)": "nearest O at 0.967 and 2.62 Å; its O has Ga at 2.05 Å (3 O), Zn at 2.08 Å (4 O), Ga at 2.15 Å (5 O)", "C_Q_MHz": {"r²SCAN": 0.297, "LAK": 0.297, "HSE06": 0.299}, "η": {"r²SCAN": 0.03, "LAK": 0.04, "HSE06": 0.03}}, {"nucleus": "¹⁷O of atom 116", "is": "a hydroxyl's O", "neighbours_(and_how_many_O_each_metal_has)": "Ga at 2.05 Å (3 O), Zn at 2.08 Å (4 O), Ga at 2.15 Å (5 O); H at 0.967 Å", "from_the_defect_Å": 0.97, "in_the_perfect_film": "Ga at 1.80 Å (4 O), Zn at 1.98 Å (4 O), Ga at 2.02 Å (5 O)", "moved_from_there_Å": 0.22, "in_the_perfect_film_in_r²SCAN": {"C_Q_MHz": 4.38, "η": 0.93}, "C_Q_MHz": {"r²SCAN": -6.62, "LAK": -6.92, "HSE06": -6.63}, "η": {"r²SCAN": 0.22, "LAK": 0.18, "HSE06": 0.22}}, {"nucleus": "⁷¹Ga of atom 28", "is": "a metal with a share of the trapped electrons", "neighbours": "O at 1.85, 1.99 and 2.05 Å; nearest metal Zn at 2.36 Å", "from_the_defect_Å": 2.46, "in_the_perfect_film": "O at 1.78, 1.80, 1.90 and 1.92 Å; nearest metal Ga at 2.73 Å", "moved_from_there_Å": 0.55, "s_electrons_gained_in_r²SCAN": 0.13, "in_the_perfect_film_in_r²SCAN": {"C_Q_MHz": 27.8, "η": 0.56}, "C_Q_MHz": {"r²SCAN": -42.1, "LAK": -43.5, "HSE06": -43.9}, "η": {"r²SCAN": 0.15, "LAK": 0.15, "HSE06": 0.16}}, {"nucleus": "⁶⁷Zn of atom 36", "is": "a metal with a share of the trapped electrons", "neighbours": "O at 2.00, 2.03 and 2.03 Å; nearest metal Ga at 2.36 Å", "from_the_defect_Å": 2.88, "in_the_perfect_film": "O at 1.92, 1.97, 1.99 and 2.01 Å; nearest metal Ga at 3.02 Å", "moved_from_there_Å": 0.16, "s_electrons_gained_in_r²SCAN": 0.1, "in_the_perfect_film_in_r²SCAN": {"C_Q_MHz": -14.0, "η": 0.43}, "C_Q_MHz": {"r²SCAN": -16.2, "LAK": -17.0, "HSE06": -17.9}, "η": {"r²SCAN": 0.23, "LAK": 0.23, "HSE06": 0.21}}], "other_atoms_within_4_Å": {"columns": "the atom (and its neighbours), its distance from the defect in Å, C_Q in MHz in the perfect film in r²SCAN, the same here in r²SCAN, LAK and HSE06, and η here in r²SCAN", "rows": ["Ga 24 (5 O) 2.59 -2.2 -5.1 -5.2 -5.3 0.74", "Zn 38 (4 O) 2.59 -22.4 -25.7 -26.0 -26.8 0.91", "O 113 (Ga2Zn) 2.62 6.36 5.94 5.52 6.14 0.21", "O 88 (Ga2Zn) 2.90 4.74 4.42 4.12 4.54 0.65", "O 135 (GaZn3) 2.94 2.72 3.01 2.83 3.10 0.78", "O 125 (Ga2Zn2, was Ga2Zn) 3.09 3.66 1.58 1.54 1.64 0.71", "O 83 (Ga2Zn) 3.16 4.58 4.22 3.92 4.36 0.86", "Zn 43 (4 O) 3.35 -9.7 -10.1 -10.1 -10.4 0.28", "Ga 22 (4 O) 3.44 -17.3 20.2 20.2 21.1 0.54", "O 92 (GaZn2) 3.47 3.93 4.06 3.78 4.17 0.85", "O 149 (Ga3Zn) 3.48 -3.10 -3.46 -3.34 -3.58 0.93", "O 110 (Ga3) 3.50 5.59 6.12 5.81 6.23 0.36", "O 97 (GaZn2) 3.56 5.12 5.12 4.79 5.31 0.36", "Zn 46 (4 O) 3.65 25.3 -22.7 -22.9 -23.9 0.87", "Ga 3 (4 O) 3.67 -15.9 16.2 16.2 17.0 0.68", "O 94 (GaZn3) 3.73 -2.40 -2.21 -2.19 -2.22 0.68", "Ga 18 (4 O) 3.85 13.5 12.8 12.7 13.3 0.73", "O 72 (GaZn3) 3.98 -1.47 -1.30 -1.20 -1.43 0.37"]}, "run_times": ["r²SCAN ground state, with core levels and field gradients, in VASP, 2 runs (162 to 163 atoms): 417 to 529 s each on 16 vCPUs (AMD EPYC, Intel Xeon).", "LAK ground state, with core levels and field gradients, in VASP (163 atoms): 826 s on 16 vCPUs (AMD EPYC).", "HSE06 ground state, with core levels and field gradients, in VASP (163 atoms): 2,567 s on 16 vCPUs (AMD EPYC)."]}